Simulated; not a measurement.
{"formula": "Sn15Os3O14", "space_group": "Cm", "property": "refractive index and optical absorption", "method": {"name": "r²SCAN by independent particles, moved to HSE06's gap, without excitons, local fields, phonons or spin–orbit coupling", "program": "dft", "known_error": "In our tests on 54 crystals with direct gaps over 1.2 eV, it missed the refractive index measured below the gap by 3% on average, while Abbe numbers were about a quarter too high, and absorption near the edge was often only half the measured."}, "notes": ["If p, d or f levels of Os form a band edge, spin–orbit coupling mixes them, which can brighten a weak or forbidden transition, though not one that parity forbids, and can shrink the spread between polarisations.", "The onsets share the error of HSE06's gap. In our tests on 13 compounds of Ru, Rh or Os without moments, to which it gave under 2.3 eV, HSE06's gap was always wider than the measured one, by 0.35 eV on average.", "The remaining notes are on the crystal's structure and ground state.", "The gap in r²SCAN is typically 20 to 30% too narrow, by our tests."], "values": {"refractive_index_at_long_wavelengths": 2.6, "electronic_permittivity": 6.75, "refractive_index_at_589_nm": 2.82, "refractive_index_at_589_nm_by_polarisation": {"nearly perpendicular to the bc plane": 2.75, "at 5° from c": 2.83, "along b": 2.87}, "birefringence_at_long_wavelengths": 0.076, "birefringence_at_589_nm": 0.117, "abbe_number": null, "onset_of_direct_absorption_at_1_per_μm_eV": 2.71, "onset_above_band_gap_eV": 0.26, "onset_of_direct_absorption_at_10_per_μm_eV": 3.06, "direct_absorption_at_589_nm_per_μm": 0, "efficiency_of_an_ideal_solar_cell_0.5_μm_thick_by_direct_absorption_percent": 8.5}, "structure": {"cell": {"a": 12.456, "b": 7.128, "c": 13.013, "beta": 108.46}, "sites": [["Sn", "2a", 0, 0, 0], ["Sn", "2a", 0.0428, 0, 0.7043], ["Sn", "2a", 0.2351, 0, 0.2368], ["Sn", "2a", 0.4595, 0, 0.9481], ["Sn", "2a", 0.5696, 0, 0.7433], ["Sn", "2a", 0.6514, 0, 0.4674], ["Sn", "2a", 0.7065, 0, 0.2067], ["Sn", "4b", 0.225, 0.2402, 0.9637], ["Sn", "4b", 0.3026, 0.2579, 0.6997], ["Sn", "4b", 0.3915, 0.2595, 0.4726], ["Sn", "4b", 0.4657, 0.2371, 0.2146], ["Os", "2a", 0.2539, 0, 0.8194], ["Os", "2a", 0.4403, 0, 0.3577], ["Os", "2a", 0.845, 0, 0.0913], ["O", "2a", 0.1804, 0, 0.0689], ["O", "2a", 0.5144, 0, 0.1155], ["O", "2a", 0.6785, 0, 0.6517], ["O", "2a", 0.7799, 0, 0.3778], ["O", "2a", 0.8994, 0, 0.7551], ["O", "2a", 0.9783, 0, 0.5366], ["O", "4b", 0.0462, 0.2529, 0.9432], ["O", "4b", 0.1416, 0.2325, 0.2395], ["O", "4b", 0.2573, 0.2775, 0.533], ["O", "4b", 0.465, 0.214, 0.6581]], "relaxed_in": "r²SCAN", "starting_structure": "a measured one from the Crystallography Open Database"}, "ground_state": {"method": "r²SCAN", "program": "dft", "energy_above_hull_meV_per_atom": 0, "magnetic_order": "none"}, "notes_on_the_results": {"notes": ["Every transition is moved up by 0.52 eV, which makes the least direct gap 2.57 eV, as in HSE06. The band gap in HSE06 is 2.45 eV, and without phonons nothing is absorbed between the two.", "The transition across r²SCAN's least direct gap, at Γ, is weak: its Kane energy 2|p|²/m is 0.28 eV, as a mean over polarisations. The first transition at that point whose mean Kane energy is 1 eV or more lies 0.71 eV higher.", "Some polarisation reaches 1 per μm at 2.61 eV, and at 2.74 eV all of them do, a spread of 0.13 eV. The first polarisation lies along b and the last at 9° from a, 90° apart.", "Up to 10 eV, the mean ε₂, smoothed by 0.1 eV, has peaks of 8.3 at 4.5 eV and 7.2 at 6.5 eV.", "The mean index rises by 0.2521 from 656 to 486 nm, for an Abbe number of 7.2, which doesn't count, since the crystal absorbs at or near those wavelengths.", "Sunlight (AM1.5G) offers 6.8 mA/cm² above the band gap of 2.45 eV, of which a film 500 nm thick on a mirror, with no reflection at its front, absorbs 4.3 by direct transitions. With only the radiative loss of a perfect absorber with that gap, a film's efficiency would be 8.5%."]}, "run_times": {"this_property": ["HSE06 single point with band energies (32 atoms, 24 k-points, bands at 5 k-points): 73 s on 32 vCPUs (AMD EPYC).", "r²SCAN single point with independent-particle optics (32 atoms, 32 k-points, 296 bands, k·p interpolation between the k-points): 82 s on 16 vCPUs (AMD EPYC).", "r²SCAN single point with independent-particle optics (32 atoms, 32 k-points, 1 k-point for the optics, 64 empty bands): 46 s on 16 vCPUs (AMD EPYC).", "Together these used 73 vCPU-minutes."]}}